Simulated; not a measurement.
{"formula": "ZrIr5", "space_group": "Cmmm", "property": "plasma frequency and Fermi velocity", "method": {"name": "r²SCAN", "program": "The DFT code and BoltzTraP2 26.3.1", "known_error": "In our tests on 28 metals, its plasma frequencies missed the measured ones by 13% in the median and were mostly too high, most of all in the magnets Fe and FeSn, at 1.7 and 2.6 times the measured."}, "notes": ["BoltzTraP2 interpolated the bands from 2448 irreducible k-points. The sums over the Fermi surface are at 300 K, without spin–orbit coupling. The plasma frequency is Drude's, unscreened. All electrons are taken to have one mean free path λ, which isn't calculated. Correlations that make electrons heavier are left out."], "values": {"plasma_frequency_eV": 5.25, "rms_fermi_velocity_1e5_m_per_s": 4.26, "resistivity_times_mean_free_path_1e-16_ohm_m2": 8.57, "lowest_plasma_frequency_eV": 3.74, "highest_plasma_frequency_eV": 5.99, "resistivity_times_mean_free_path_along_best_axis_1e-16_ohm_m2": 6.79, "resistivity_times_mean_free_path_along_worst_axis_1e-16_ohm_m2": 14.7}, "structure": {"cell": {"a": 3.913, "b": 11.87, "c": 3.904}, "sites": [["Zr", "2a", 0, 0, 0], ["Ir", "2c", 0.5, 0, 0.5], ["Ir", "4i", 0, 0.3326, 0], ["Ir", "4j", 0, 0.1724, 0.5]], "relaxed_in": "r²SCAN", "starting_structure": "a calculated one from the Alexandria database"}, "ground_state": {"method": "r²SCAN", "program": "dft", "energy_above_hull_meV_per_atom": 63, "magnetic_order": "none"}, "notes_on_the_results": {"notes": ["The plasma frequency is 5.99 eV along a, 5.74 along c and 3.74 along b, with a root mean square of 5.25. On their own k-mesh, these sums have 0.88 states per eV and atom at the Fermi level.", "The resistivity times λ is 6.79 × 10⁻¹⁶ Ω m² along a, 7.42 along c and 14.7 along b, with a harmonic mean of 8.57."]}, "run_times": {"this_property": ["r²SCAN single point with band energies, 4 runs (6 atoms, 480 k-points): from 23 s (bands at 149 k-points) to 52 s (bands at 320 k-points) on 4 vCPUs (Intel Xeon), summing to 2.2 min.", "r²SCAN single point with band energies, 4 runs (6 atoms, 480 k-points): from 7 s (bands at 961 k-points) to 20 s (bands at 1,224 k-points) on 16 vCPUs, summing to 45 s.", "BoltzTraP2, band interpolation and Boltzmann transport, 4 runs (6 atoms, 8 bands): from 6 s (149 irreducible k-points) to 38 s (2,448 irreducible k-points) on 4 vCPUs (AMD EPYC), summing to 64 s.", "Together these used 25 vCPU-minutes."]}}